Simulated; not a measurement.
{"formula": "Ti5Pt3", "space_group": "P-4m2", "property": "relaxed structure and formation energy", "method": {"name": "r²SCAN", "program": "dft", "known_error": "On alloys and other crystals with few anions or none in our tests, it missed measured formation enthalpies by 0.05 eV per atom and volumes by 1.5% on average. Its competing phases and elements may have used any of our builds. Put on one zero, their energies agreed within 0.13 meV per atom in nine of ten, but about one magnetic run in fifty ended in another state."}, "notes": ["A learned potential took the relaxation's first steps, and DFT finished it. No distortion of lower symmetry was looked for, except any that an order of spins or orbitals brings, so the crystal may be unstable against one.", "The values with spin–orbit coupling rest on a further run, with no atom moved. All the others leave it out.", "The hull is built from a list of measured and predicted phases of these elements, in the same method. Most of those were relaxed by a learned potential and then loosely by DFT, which in a few left the potential's cell as it was.", "In our tests the cohesive energies of 22 transition metals missed by 0.4 eV per atom on average, and a compound carries its elements' errors in proportion.", "The states at the Fermi level are averaged over about 0.1 eV.", "A label such as Ti1 counts that element's sites, in the structure's order.", "The formation energy is relative to ω-Ti (lower in r²SCAN than its usual form) and fcc Pt."], "structure": {"cell": {"a": 4.962, "c": 5.062}, "sites": [["Ti", "1a", 0, 0, 0], ["Ti", "4k", 0.2534, 0.5, 0.2652], ["Pt", "1d", 0, 0, 0.5], ["Pt", "2g", 0, 0.5, 0.7804]], "relaxed_in": "r²SCAN", "before_relaxation": {"source": "a guess, made by putting other elements into another crystal's structure, and relaxing or resizing it with learned potentials", "space_group": "P-4m2", "cell": {"a": 4.948, "c": 5.094}, "sites": [["Ti", "1a", 0, 0, 0], ["Ti", "4k", 0.2502, 0.5, 0.2655], ["Pt", "1d", 0, 0, 0.5], ["Pt", "2g", 0, 0.5, 0.7756]]}}, "values": {"formation_energy_eV_per_atom": -0.866, "energy_above_hull_meV_per_atom": 0, "cohesive_energy_eV_per_atom": 5.92, "band_gap_eV": 0.0, "states_at_fermi_level_per_eV_per_atom": 0.69, "unenhanced_sommerfeld_coefficient_mJ_per_K2_per_mol_of_atoms": 1.64, "density_g_per_cm3": 10.99, "volume_Å3_per_atom": 15.58, "magnetic_order": "none", "formation_energy_with_spin_orbit_eV_per_atom": -0.866, "band_gap_with_spin_orbit_eV": 0.0, "states_at_fermi_level_with_spin_orbit_per_eV_per_atom": 0.69, "dimensions_of_bonding": 3, "is_polar": false, "nearest_neighbours_Å": {"Ti–Ti": 2.45, "Ti–Pt": 2.53}, "neighbours": {"Ti1": "6 Pt (2 at 2.53 and 4 at 2.72 Å) and 8 Ti at 3.09 Å", "Ti2": "8 Ti (2 at 2.45 to 2.51 and 6 at 2.94 to 3.19 Å) and 6 Pt at 2.76 to 3.02 Å", "Pt1": "10 Ti (2 at 2.53 and 8 at 3.02 Å, the nearest two 180° apart) and 4 Pt at 2.86 Å", "Pt2": "10 Ti at 2.72 to 2.90 Å and 2 Pt at 2.86 Å [icosahedron]"}, "lowest_mixture_of_other_formulas": [{"formula": "Ti3Pt", "space_group": "Pm-3n", "share_of_atoms": 0.5, "formation_energy_eV_per_atom": -0.694, "structure_is_from": "the Materials Project"}, {"formula": "TiPt", "space_group": "P2_1/m", "share_of_atoms": 0.5, "formation_energy_eV_per_atom": -1.005, "structure_is_by_analogy": true}], "energy_above_that_mixture_meV_per_atom": -16}, "notes_on_the_results": {"notes": ["Another structure of this formula, one built by analogy with a form of Zr₅Pt₃, in space group P6_3/mcm, lies 14 meV per atom above the crystal.", "The relaxed crystal is itself among the listed phases, one built by analogy with a form of Ti₅VPt₂.", "No lower state came from starting with parallel or opposed spins."]}, "run_times": {"relaxation_and_ground_state": ["The learned potential PET-MAD, first guess at the structure, which DFT may not use (8 atoms): 12 s on 4 vCPUs (AMD EPYC).", "r²SCAN single point, 12 runs: from 9 s (8 atoms, 250 k-points, light settings) to 35 s (16 atoms, 5×5×5 k-mesh, spin-polarised, light settings) on 4 vCPUs (AMD EPYC), summing to 4.3 min.", "r²SCAN relaxation (8 atoms, 288 k-points, 6 steps): 22 s on 4 vCPUs (AMD EPYC).", "r²SCAN single point with band energies (8 atoms, 360 k-points, bands at 165 k-points): 23 s on 4 vCPUs (AMD EPYC).", "r²SCAN single point with density of states (8 atoms, 128 k-points, 1,024-point k-mesh for the density of states): 14 s on 4 vCPUs (AMD EPYC).", "r²SCAN+SOC single point with density of states (8 atoms, 128 k-points, 1,024-point k-mesh for the density of states): 18 s on 16 vCPUs (AMD EPYC).", "Together these used 27 vCPU-minutes."]}}